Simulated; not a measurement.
{"formula": "K2EuSi4O10F", "space_group": "P2_1/m", "property": "band gap", "method": {"name": "HSE06, without phonons or spin–orbit coupling", "program": "dft", "known_error": "We have no test on trivalent europium, whose empty 4f level may set the gap, and in our tests on three chalcogenides of divalent europium, whose gaps start from 4f levels, HSE06 was 1 to 1.5 eV narrower than the measured gap."}, "notes": ["The least direct gap is taken within one spin.", "HSE06 with spin–orbit coupling isn't set up here for magnets.", "Spin–orbit coupling, which is left out, splits a partly filled f shell, and may change this gap markedly.", "Coordinates of k are in the reciprocal axes of the conventional cell.", "The remaining notes are on the crystal's structure and ground state.", "r²SCAN puts Eu's filled 4f levels too high, which narrows the gap of a compound of divalent Eu or closes it, and its volume can be 5% too small. It also binds trivalent Eu too weakly, by about 0.6 eV for each Eu atom beyond its usual error, in our test against measurement.", "r²SCAN can choose the wrong magnetic order, or give one to a crystal that really has none."], "caution": "The crystal's structure or ground state is in some doubt; see the notes after the results.", "structure": {"cell": {"a": 11.667, "b": 8.538, "c": 11.836, "beta": 113.06}, "sites": [["K", "2e", 0.0095, 0.25, 0.4702], ["K", "2e", 0.0917, 0.25, 0.0823], ["K", "2e", 0.4686, 0.25, 0.0351], ["K", "2e", 0.5635, 0.25, 0.4434], ["Eu", "4f", 0.2893, 0.0054, 0.713], ["Si", "4f", 0.0069, 0.0705, 0.7553], ["Si", "4f", 0.2172, 0.5711, 0.9691], ["Si", "4f", 0.2522, 0.0722, 0.3813], ["Si", "4f", 0.3894, 0.5639, 0.2341], ["O", "2e", 0.2914, 0.25, 0.3566], ["O", "2e", 0.5862, 0.25, 0.7763], ["O", "2e", 0.8363, 0.25, 0.0369], ["O", "2e", 0.9556, 0.25, 0.7452], ["O", "4f", 0.0806, 0.0366, 0.6699], ["O", "4f", 0.0929, 0.0383, 0.9014], ["O", "4f", 0.1124, 0.0466, 0.2751], ["O", "4f", 0.2558, 0.0465, 0.5144], ["O", "4f", 0.2678, 0.5113, 0.1119], ["O", "4f", 0.3186, 0.5543, 0.9117], ["O", "4f", 0.3505, 0.5422, 0.3527], ["O", "4f", 0.4931, 0.5397, 0.7526], ["F", "2e", 0.332, 0.25, 0.79], ["F", "2e", 0.7537, 0.25, 0.3474]], "relaxed_in": "r²SCAN", "starting_structure": "a measured one from the Crystallography Open Database"}, "values": {"band_gap_eV": 4.22, "gap_type": "indirect", "valence_top_at": "zone-boundary point k = (0, 0.5, 0)", "conduction_bottom_at": "zone-boundary point k = (0.5, 0, −0.5)", "least_direct_gap_eV": 4.25, "least_direct_gap_at": "zone-boundary point k = (0.5, 0, −0.5)", "band_gap_with_spin_orbit_eV": null}, "ground_state": {"method": "r²SCAN", "program": "dft", "energy_above_hull_meV_per_atom": 0, "band_gap_eV": 0.86, "magnetic_order": "ferromagnetic", "kind_of_order_is_decided_in_this_method": false}, "notes_on_the_results": {"notes": ["Both edges belong to the majority spin.", "The remaining notes are on the crystal's structure and ground state.", "Its Eu has a moment of about 6 μB, which marks it as trivalent, or nearly so. The real trivalent ion has no moment in its ground state, since its orbital moment, which is left out here, cancels its spin. r²SCAN also puts its one empty majority-spin 4f level at or just above the Fermi level, which closes any real gap or makes it far too narrow.", "The magnetic order is undecided, since the lowest states are too close to rank with confidence."]}, "run_times": {"this_property": ["HSE06 single point with band energies (72 atoms, 6 k-points, bands at 7 k-points, spin-polarised): 2.2 min on 32 vCPUs (AMD EPYC)."]}}